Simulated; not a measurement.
{"material": "amorphous C₉₀Si₁₀ at 3.235 g/cm³", "nominal_atomic_percent": {"C": 90.0, "Si": 10.0}, "how_its_cells_were_made": "Learned potentials (NEPs) cooled 6 melts of about 100 atoms (starting temperature 5300 to 5700 K) at 13 to 750 K/ps, at the stated density. Of several coolings of each, the amorphous one of lowest energy was annealed by the learned potential PET-MAD. The amorphous ones were 5 from NEP89. VASP, in r²SCAN+rVV10 without spin, then relaxed each glass's atoms at 0 K. Springs hindered gas molecules from forming while it was hot. The density is an input. So fast a quench leaves far more dangling bonds than a real film has, and the composition may really crystallise or unmix.", "remarks": ["Some of these results are doubtful; see the notes after them."], "cell": "Number 1 of 5. One cell's values scatter about the glass's.", "atoms_in_the_cell": {"C": 90, "Si": 10}, "structure": {"method": "A learned potential's quench, last relaxed in r²SCAN+rVV10 by our DFT code.", "cubic_cell_side_angstrom": 8.875, "positions_angstrom": {"C": [[6.88, 5.67, 5.82], [4.54, 5.13, 6.67], [7.26, 1.44, 4.4], [8.3, 6.43, 5.64], [4.27, 8.28, 2.34], [0.32, 4.07, 1.67], [2.64, 4.01, 4.96], [5.53, 7.03, 4.14], [2.51, 0.29, 5.56], [2.73, 2.58, 2.64], [3.91, 1.83, 3.32], [6.28, 0.43, 4.61], [3.09, 5.08, 1.24], [1.08, 4.33, 5.32], [2.08, 0.32, 2.54], [2.13, 6.25, 1.35], [1.95, 6.73, 5.2], [8.62, 1.06, 3.87], [8.04, 7.39, 4.41], [6.29, 6.28, 8.19], [8.69, 8.59, 0.56], [3.59, 5.32, 7.82], [5.1, 3.85, 0.19], [5.05, 4.57, 4.42], [8.77, 6.97, 7.0], [0.8, 8.03, 6.67], [8.18, 3.1, 2.25], [0.71, 5.8, 3.42], [3.54, 0.3, 3.26], [5.45, 3.2, 4.98], [3.25, 6.4, 5.03], [4.32, 5.16, 0.24], [1.41, 8.14, 5.32], [3.07, 6.72, 8.08], [7.14, 5.16, 3.38], [2.84, 0.19, 7.1], [0.42, 3.55, 4.16], [4.91, 0.84, 5.16], [2.38, 0.21, 1.0], [4.53, 2.62, 0.83], [5.19, 6.44, 0.33], [0.81, 5.78, 5.0], [1.06, 4.37, 3.02], [1.23, 8.07, 2.94], [4.89, 4.51, 2.9], [0.92, 2.0, 4.23], [2.67, 4.11, 7.89], [0.75, 5.98, 8.11], [2.48, 3.84, 0.51], [8.65, 1.23, 0.85], [1.5, 8.68, 7.61], [0.49, 3.9, 6.66], [7.03, 2.92, 1.34], [0.03, 1.71, 2.33], [8.14, 6.32, 3.28], [4.32, 7.41, 5.04], [1.16, 4.49, 7.83], [1.79, 6.81, 8.84], [3.23, 1.46, 7.87], [3.02, 2.67, 5.58], [5.12, 7.29, 2.71], [6.16, 5.58, 4.48], [2.53, 3.99, 3.32], [3.56, 4.68, 2.55], [3.77, 7.8, 7.39], [5.87, 6.57, 1.68], [3.78, 8.81, 4.74], [7.34, 1.86, 0.4], [1.5, 1.71, 2.85], [7.11, 5.01, 8.59], [3.8, 5.03, 5.26], [6.12, 5.11, 2.15], [5.68, 6.2, 6.77], [1.33, 8.26, 0.15], [1.02, 3.57, 0.39], [6.65, 8.0, 4.41], [4.32, 2.18, 4.78], [3.34, 2.83, 7.11], [0.33, 8.41, 4.12], [6.41, 4.2, 0.83], [7.78, 3.69, 3.67], [1.51, 6.77, 2.57], [4.15, 7.48, 8.84], [2.37, 1.55, 0.31], [3.86, 8.55, 0.96], [0.93, 2.05, 0.03], [4.91, 7.49, 6.45], [1.84, 1.68, 5.45], [3.07, 2.63, 1.11], [6.78, 2.76, 4.32]], "Si": [[7.44, 7.89, 8.02], [7.21, 1.93, 7.4], [7.53, 4.23, 6.93], [7.75, 7.29, 1.69], [5.78, 0.26, 6.83], [4.89, 1.01, 8.86], [5.37, 2.58, 2.42], [8.56, 5.53, 0.65], [0.61, 2.02, 6.96], [5.17, 3.42, 7.03]]}}, "density": {"method": "It's an input.", "g_per_cm3": 3.24}, "pressure": {"method": "The static pressure at that density, in r²SCAN+rVV10 by our DFT code.", "known_error": "It was within 1.5 GPa of VASP's in 19 films. It depends on the quench, and isn't a prediction of a deposited film's stress.", "gpa": 4.5}, "thermal_conductivity": {"method": "Calculated by the harmonic theory of Allen and Feldman, in r²SCAN+rVV10 without spin, by our plane-wave PAW DFT code. That relaxed the cell's atoms again at its volume, to 0.003 eV/Å, and found its force constants by perturbation theory, at 500 eV and the k-point (¼, ¼, ¼). They were interpolated to 4×4×4 wavevectors. The long-ranged forces of the Born charges are left out in this cell, where the filled and empty levels at that k-point, which may be a defect's, lie within 0.5 eV, and the levels there are smeared by 0.05 eV. A mode's diffusivity sums its couplings to the others by the heat flux, and we gave that sum's delta function a Gaussian's standard deviation of 2.9 meV, which is four spacings of the lower half of the modes. The modes have Bose–Einstein statistics, and the structure is frozen at every temperature. Anharmonicity, the long free paths of sound waves, any electrons' heat and a film's interfaces are left out.", "known_error": "It failed its check, and can read far too low. For 17 films of silicon nitride, silicon and carbon at room temperature, it gave a median 0.7 of the measured value, and 0.4 to 1.0 for eight in ten. It told them apart no better than one constant does. Hydrogenated silicon came out at a third of the measured value, and a bulk diamond-like carbon at under a tenth. Three carbon films read 0.8 to 1.5 at room temperature, and 0.4 to 0.9 at 100 K.", "cautions": ["Some of these results are doubtful; see the notes after them."], "at_300_k_w_per_m_k": 1.85, "along_x_y_and_z_at_300_k_w_per_m_k": [1.8, 1.99, 1.75], "by_temperature_w_per_m_k": {"100 K": 0.384, "150 K": 0.747, "200 K": 1.14, "250 K": 1.52, "300 K": 1.85, "400 K": 2.35, "500 K": 2.69, "600 K": 2.92}, "notes_on_the_results": {"cautions": ["In this cell, halving or doubling the Gaussian changes the value at 300 K by 12%.", "In this cell, halving or doubling the Gaussian changes the value at 100 K by 42%."]}}, "notes_on_the_results": {"remarks": ["1 of the 6 melts ended with crystallites or stacked layers, and is left out."]}, "run_times": ["r²SCAN+rVV10 relaxation, perturbation theory and Allen–Feldman sums in our DFT code (100 atoms): 331 s on 16 vCPUs (AMD EPYC)."]}